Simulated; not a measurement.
{"material": "amorphous InGaZnO₄", "defect": "Ta in place of Ga", "method": "These results are calculated by density functional theory, in the hybrid HSE06 unless a key names another functional. The film is modelled by 6 periodic cells, with no surface, which were chosen from 8 for a low energy and a wide gap. First the learned potential PET-MAD-S 1.6 quenched them from the melt at about 60 K/ps, with springs to keep hot anions from pairing. r²SCAN then aged each by keeping whichever of over 100 local disturbances lowered it, and r²SCAN+rVV10 relaxed it to zero stress. Plain r²SCAN then relaxed its atoms once more. Each site is a random Ga atom of a cell. The film only relaxes about the defect, and isn't melted or annealed with it, so an impurity that was there during growth may be bonded otherwise. Our plane-wave PAW DFT code relaxed each charge at fixed volume and spin, first in r²SCAN (500 eV) from distorted starts and from the neighbouring charges' structures, and then in HSE06 (450 eV) from the best of those, at the k-point (¼, ¼, ¼), with Γ too for the band edges. Spin–orbit coupling and zero-point motion are left out. Charged cells have Kumagai and Oba's correction, and vertical levels that of Gake et al., both in our own code, with the film's dielectric constants from perturbation theory in r²SCAN, at Γ in one to three of its cells.", "known_error": "In our tests, mostly on vacancies, H and main-group guests in oxides and nitrides, a site's thermodynamic level in HSE06 moved by 0.05 eV in VASP at the same structures (root mean square), by 0.2 in a cell four times as large, and by 0.2 with 60% more starts, which moved a mean of six sites by 0.1. Most hardly moved, and a few by 1 eV or more. Those starts moved HSE06's vertical levels by 0.4 eV, and formation energies in both HSE06 and r²SCAN by 0.2, apart from two sites in Si₃N₄. Where we compared them, HSE06's gaps of such cells lay from about 1.5 eV under measured ones (SiO₂ and AlN) to about 1 over (Nb₂O₅), so whether a level near an edge is in a real film's gap isn't settled.", "check_against_measurements": "In HSE06, eleven vertical levels in amorphous oxides were 0.9 eV from measured absorption, photoemission and detrapping energies (root mean square), which misses our bar of 0.6, though an absorption also has the attraction that these leave out. The error in a change was 1.2 eV, against 2.1 for predicting none. HSE06's thermodynamic levels in two silicate glasses failed against redox potentials in melts: under 80% of pairs were in order, and changes were worse than predicting none. A melt compensates each charge and these cells don't, and the errors follow the defect's charge, by about 1 eV for each unit.", "definitions": "A level is the Fermi level at which two relaxed charges are equal in energy, whatever barrier lies between them. A vertical level keeps the atoms of its first charge, and has no attraction between electron and hole. Each method's edges are its own highest filled and lowest empty levels of the same cell with nothing added. They can be tail states, and they and the film's own traps can lie on the miscoordinated atoms that a fast quench leaves. U is the level at which a charge gains an electron less that at which it loses one. It is given only at sites where every carrier is on or beside the defect, and the spin on the Ta changes in both steps with no bond between anions made or broken, so its mean needn't be the difference of the mean levels. A carrier counts as spread if under about half of it lies in a sphere of 15 atoms' volume. So small a cell can't hold a shallow, hydrogen-like state. A state with no unpaired electron is spin-restricted. Each method has its own state of each charge, which is the lowest that it found, except that one with a spread carrier has to be 0.7 eV lower to count, and one with a carrier trapped elsewhere 0.5 eV. Charges that weren't tried can be lower, as the film itself can trap further carriers. A bond is any contact within 0.45 Å of the covalent radii's sum that no third atom bridges at over 80°. Formation energies have the Fermi level at the method's own valence edge, and exchange atoms with bcc Ta and α-Ga. They leave out what the glass itself gained, where undoing the defect shows a gain. If the Ta held all the change, its formal valence would be the charge plus 3. An atom's spin or share is that in its Voronoi cell.", "charges_tried": ["+2", "+1", "0", "−1"], "site": "6 of 6", "place_angstrom": [7.01, 8.14, 6.9], "bonds_of_the_Ga_that_was_there_in_r2scan": "O at 1.80, O at 1.87, O at 1.88, O at 1.97, O at 2.15 Å", "the_host_cells_atoms_by_number_of_bonds_in_r2scan": {"Ga": {"4": 10, "5": 4, "6": 1}, "In": {"5": 8, "6": 7}, "O": {"3": 29, "4": 31}, "Zn": {"3": 1, "4": 10, "5": 4}}, "structure_before_relaxing_made_from_the_r2scan_host": {"lattice_angstrom": [[10.852, 0.009, 0.116], [0.005, 11.096, 0.023], [0.115, 0.02, 10.898]], "positions_angstrom": {"Ga1": [1.98, 8.16, 0.97], "Ga2": [5.51, 4.21, 3.62], "Ga3": [10.78, 1.68, 2.45], "Ga4": [3.16, 4.22, 8.77], "Ga5": [2.85, 0.72, 4.8], "Ga6": [9.15, 3.21, 10.74], "Ga7": [-0.01, 5.17, 2.72], "Ga8": [3.76, 7.09, 9.47], "Ga9": [5.55, 5.18, 7.57], "Ga10": [4.86, 7.73, 2.02], "Ga11": [4.9, 6.99, 5.09], "Ga12": [1.64, 10.48, 9.37], "Ga13": [3.97, 1.52, 7.95], "Ga14": [0.06, 2.41, 5.04], "In15": [0.74, 5.44, 10.12], "In16": [9.33, 0.13, 10.84], "In17": [3.83, 9.48, 6.91], "In18": [6.89, 8.58, 10.39], "In19": [1.81, 6.89, 6.87], "In20": [9.7, 8.4, 8.48], "In21": [9.42, 7.43, 0.89], "In22": [0.25, 2.29, 8.01], "In23": [10.63, 9.72, 3.07], "In24": [7.03, 9.74, 2.78], "In25": [8.84, 0.07, 5.67], "In26": [7.78, 1.88, 2.81], "In27": [2.65, 11.22, 1.82], "In28": [6.36, 1.34, 10.68], "In29": [6.59, 5.05, 0.94], "O30": [7.24, 0.03, 4.24], "O31": [2.4, 2.44, 8.46], "O32": [6.36, 2.83, 1.26], "O33": [9.89, 6.07, 4.13], "O34": [5.69, 9.21, 1.35], "O35": [6.45, 10.56, 9.72], "O36": [4.61, 5.48, 9.2], "O37": [4.25, 0.77, 0.54], "O38": [7.52, 0.29, 1.38], "O39": [4.84, 8.38, 10.06], "O40": [3.23, 7.75, 5.34], "O41": [2.32, 6.85, 10.66], "O42": [8.4, 1.73, 9.76], "O43": [2.53, 4.11, 10.57], "O44": [-0.14, 0.96, 6.41], "O45": [4.26, 1.05, 6.19], "O46": [8.71, 8.5, 2.8], "O47": [10.74, 3.49, 9.83], "O48": [7.59, 7.55, 8.59], "O49": [2.96, 8.03, 8.11], "O50": [9.97, 6.67, 9.68], "O51": [7.92, 4.44, 10.33], "O52": [2.38, 10.36, 5.8], "O53": [7.41, 1.24, 6.77], "O54": [4.79, 6.08, 1.21], "O55": [9.07, 9.21, 10.45], "O56": [1.63, 5.49, 5.31], "O57": [1.62, 2.02, 1.53], "O58": [10.26, 9.62, 5.09], "O59": [10.41, 0.04, 1.59], "O60": [4.02, 0.57, 3.37], "O61": [1.85, 5.41, 2.53], "O62": [0.33, 8.14, 1.71], "O63": [2.05, 2.44, 4.96], "O64": [2.31, 9.88, 11.06], "O65": [9.35, 2.55, 1.52], "O66": [4.03, 3.65, 2.54], "O67": [5.84, 9.59, 6.77], "O68": [3.09, 8.12, 2.42], "O69": [3.36, 10.88, 8.65], "O70": [6.24, 2.58, 4.07], "O71": [5.53, 6.85, 6.8], "O72": [7.85, 7.39, 5.49], "O73": [10.42, 3.55, 6.54], "O74": [10.58, 7.14, 6.85], "O75": [5.79, 7.75, 3.66], "O76": [4.19, 3.95, 7.16], "O77": [1.3, 11.23, 3.43], "O78": [8.48, 9.68, 7.24], "O79": [10.24, 5.44, 1.14], "O80": [9.61, 1.44, 4.08], "O81": [7.25, 4.56, 7.67], "O82": [7.41, 6.98, 0.69], "O83": [0.5, 0.83, 9.68], "O84": [4.46, 5.23, 4.71], "O85": [0.61, 9.52, 8.22], "O86": [7.01, 5.08, 3.0], "O87": [1.76, 5.32, 8.25], "O88": [5.48, 2.07, 8.86], "O89": [0.21, 3.41, 3.37], "Zn90": [6.93, 10.81, 7.91], "Zn91": [4.45, 10.25, 10.31], "Zn92": [3.23, 5.01, 1.14], "Zn93": [7.74, 6.73, 3.68], "Zn94": [10.51, 5.32, 5.87], "Zn95": [1.59, 2.38, 10.54], "Zn96": [7.19, 2.69, 8.01], "Zn97": [9.67, 7.8, 5.23], "Zn98": [2.2, 3.36, 3.05], "Zn99": [2.99, 4.13, 5.66], "Zn100": [5.96, 1.13, 5.34], "Zn101": [0.63, 10.22, 6.4], "Zn102": [4.82, 1.91, 2.2], "Zn103": [8.26, 5.74, 8.96], "Zn104": [2.43, 6.71, 3.83], "Ta105": [7.01, 8.14, 6.9]}}, "gap_in_hse06_ev": 2.77, "gap_in_r2scan_ev": 1.54, "levels": [{"charges": "+2/+1", "above_valence_edge_in_hse06_ev": null, "below_conduction_edge_in_hse06_ev": null, "notes_on_hse06": ["Here there is no value, as a carrier is spread over the cell at charge +1."]}, {"charges": "+1/0", "above_valence_edge_in_hse06_ev": null, "below_conduction_edge_in_hse06_ev": null, "notes_on_hse06": ["Here there is no value, as a carrier is spread over the cell at charge +1."]}, {"charges": "0/−1", "above_valence_edge_in_hse06_ev": null, "below_conduction_edge_in_hse06_ev": null, "notes_on_hse06": ["Here there is no value, as a carrier is spread over the cell at charge −1."]}, {"charges": "+2/0", "above_valence_edge_in_hse06_ev": 3.11, "below_conduction_edge_in_hse06_ev": -0.34, "above_valence_edge_in_r2scan_ev": 2.12, "notes_on_hse06": ["Here it lies above the conduction edge, so charge 0 is at best metastable.", "Here a carrier lies mainly on the film's atoms beyond the defect's first neighbours at charge 0, in a trap that the film has anyway or that the defect made."]}], "states_in_hse06": [{"charge": "+2", "unpaired_electrons": 0, "lowest_of_the_charges_tried_at_fermi_levels": "throughout the gap", "formation_energy_in_r2scan_ev": -6.16, "correction_included_in_hse06_ev": 0.83, "bonds_of_the_added_Ta": "O at 1.84, O at 1.89, O at 1.90, O at 1.97, O at 1.99 Å", "unpaired_electrons_tried_in_either_method": [0], "starts": {"HSE06": 1, "r²SCAN": 6}, "largest_force_ev_per_angstrom": 0.047, "relaxed_positions_of_atoms_that_moved_over_0.15_angstrom": {"Ga2": [5.63, 4.18, 3.82], "Ga9": [5.45, 5.1, 7.29], "Ga13": [3.97, 1.67, 7.91], "In17": [3.78, 9.73, 6.99], "In20": [9.86, 8.37, 8.52], "O30": [7.21, -0.11, 4.32], "O36": [4.52, 5.54, 8.91], "O40": [3.18, 7.6, 5.2], "O41": [2.28, 6.96, 10.52], "O45": [4.22, 0.89, 6.23], "O49": [3.06, 8.05, 7.94], "O52": [2.35, 10.22, 5.67], "O66": [4.07, 3.77, 2.79], "O72": [7.88, 7.54, 5.44], "O75": [5.77, 7.6, 3.65], "O76": [4.14, 3.64, 7.26], "O84": [4.88, 5.06, 5.25], "O88": [5.61, 1.85, 8.79], "Zn90": [6.8, 11.09, 8.04], "Zn97": [9.8, 7.76, 5.12], "Zn99": [2.93, 3.97, 5.77], "Zn104": [2.33, 6.73, 3.72]}}, {"charge": "+1", "unpaired_electrons": 1, "carriers": "some spread over the cell", "bonds_of_the_added_Ta": "O at 1.83, O at 1.89, O at 1.90, O at 1.97, O at 2.00 Å", "atoms_with_most_spin": [{"atom": "In22", "spin": 0.03, "from_the_added_atom_angstrom": 6.6, "bonds": "O at 2.12, O at 2.12, O at 2.12, O at 2.20, O at 2.22 Å"}], "unpaired_electrons_tried_in_either_method": [1], "starts": {"HSE06": 3, "r²SCAN": 8}, "largest_force_ev_per_angstrom": 0.023, "relaxed_positions_of_atoms_that_moved_over_0.15_angstrom": {"Ga2": [5.62, 4.18, 3.82], "Ga9": [5.46, 5.08, 7.3], "Ga13": [3.97, 1.67, 7.92], "In17": [3.77, 9.72, 6.99], "In20": [9.86, 8.37, 8.53], "O30": [7.2, -0.11, 4.32], "O36": [4.53, 5.53, 8.92], "O40": [3.17, 7.61, 5.2], "O41": [2.28, 6.95, 10.53], "O45": [4.22, 0.89, 6.23], "O49": [3.06, 8.04, 7.95], "O52": [2.35, 10.22, 5.67], "O66": [4.07, 3.77, 2.78], "O75": [5.77, 7.6, 3.66], "O76": [4.14, 3.65, 7.25], "O84": [4.86, 5.06, 5.25], "O88": [5.6, 1.88, 8.8], "Zn90": [6.83, 11.06, 8.04], "Zn97": [9.8, 7.75, 5.11], "Zn99": [2.93, 3.99, 5.76], "Zn104": [2.31, 6.75, 3.72]}}, {"charge": "0", "unpaired_electrons": 0, "carriers": "some trapped elsewhere in the film", "formation_energy_in_r2scan_ev": -1.93, "bonds_of_the_added_Ta": "O at 1.82, O at 1.88, O at 1.91, O at 1.99, O at 2.01 Å", "shortest_new_or_shortened_unbridged_contacts_between_the_films_cations": ["In23–Zn104 at 2.71 Å"], "trapped_pairs": [{"what": "a pair of electrons", "mainly_on": [{"atom": "Zn104", "share": 0.2, "from_the_added_atom_angstrom": 6.0, "bonds": "O at 2.00, O at 2.00, O at 2.23, In at 2.71 Å"}, {"atom": "In23", "share": 0.18, "from_the_added_atom_angstrom": 5.6, "bonds": "O at 2.10, O at 2.17, O at 2.21, O at 2.23, Zn at 2.71 Å"}]}], "other_minima": [{"uncorrected_energy_over_this_in_hse06_ev": 0.23, "unpaired_electrons": 0, "carriers": "some spread over the cell"}, {"uncorrected_energy_over_this_in_hse06_ev": 0.84, "unpaired_electrons": 2, "carriers": "some away from the defect"}], "unpaired_electrons_tried_in_either_method": [0, 2], "starts": {"HSE06": 5, "r²SCAN": 13}, "largest_force_ev_per_angstrom": 0.031, "relaxed_positions_of_atoms_that_moved_over_0.15_angstrom": {"Ga1": [1.97, 8.27, 0.78], "Ga3": [10.86, 1.53, 2.54], "Ga7": [0.11, 5.23, 2.8], "Ga11": [4.7, 6.85, 5.05], "Ga13": [3.99, 1.66, 7.91], "In16": [9.45, 0.06, 10.96], "In23": [11.04, 9.49, 3.18], "In24": [7.31, 9.76, 2.71], "In25": [8.85, 0.23, 5.63], "In27": [2.8, 11.08, 1.86], "O33": [9.8, 5.94, 4.19], "O34": [5.91, 9.11, 1.41], "O46": [8.66, 8.2, 2.71], "O51": [7.87, 4.26, 10.35], "O56": [1.58, 5.37, 5.46], "O57": [1.68, 1.88, 1.52], "O58": [10.07, 9.75, 5.11], "O59": [10.25, -0.12, 1.89], "O61": [1.85, 5.86, 2.64], "O62": [0.24, 8.41, 1.13], "O64": [2.39, 10.0, 10.92], "O68": [3.13, 8.58, 2.2], "O72": [7.94, 7.55, 5.4], "O75": [5.66, 7.59, 3.72], "O76": [4.13, 3.76, 7.31], "O80": [9.61, 1.61, 4.13], "O82": [7.46, 6.79, 0.3], "O84": [4.69, 5.01, 5.09], "O89": [0.36, 3.44, 3.35], "Zn90": [6.88, 10.97, 7.95], "Zn92": [3.12, 5.21, 1.31], "Zn97": [9.95, 7.78, 5.01], "Zn98": [2.26, 3.19, 3.06], "Zn103": [8.2, 5.71, 9.16], "Zn104": [1.93, 7.53, 3.75]}}, {"charge": "−1", "unpaired_electrons": 1, "carriers": "some spread over the cell", "bonds_of_the_added_Ta": "O at 1.82, O at 1.88, O at 1.91, O at 1.99, O at 2.01 Å", "shortest_new_or_shortened_unbridged_contacts_between_the_films_cations": ["In23–Zn104 at 2.67 Å"], "atoms_with_most_spin": [{"atom": "In22", "spin": 0.04, "from_the_added_atom_angstrom": 6.7, "bonds": "O at 2.10, O at 2.11, O at 2.13, O at 2.24, O at 2.26 Å"}], "unpaired_electrons_tried_in_either_method": [1, 3], "starts": {"HSE06": 3, "r²SCAN": 11}, "largest_force_ev_per_angstrom": 0.027, "relaxed_positions_of_atoms_that_moved_over_0.15_angstrom": {"Ga1": [1.97, 8.27, 0.79], "Ga3": [10.85, 1.48, 2.54], "Ga7": [0.12, 5.25, 2.81], "Ga11": [4.69, 6.84, 5.06], "In16": [9.45, 0.07, 10.95], "In23": [11.02, 9.47, 3.2], "In24": [7.36, 9.79, 2.69], "In25": [8.84, 0.25, 5.62], "In27": [2.81, 11.05, 1.88], "O31": [2.38, 2.43, 8.62], "O33": [9.79, 5.94, 4.19], "O34": [5.91, 9.14, 1.43], "O43": [2.54, 4.16, 10.73], "O46": [8.67, 8.21, 2.73], "O56": [1.56, 5.38, 5.47], "O57": [1.65, 1.85, 1.53], "O58": [10.04, 9.75, 5.13], "O59": [10.18, -0.15, 1.93], "O61": [1.84, 5.92, 2.65], "O62": [0.23, 8.42, 1.12], "O64": [2.39, 9.99, 10.92], "O65": [9.45, 2.43, 1.51], "O68": [3.14, 8.62, 2.21], "O72": [7.94, 7.52, 5.42], "O75": [5.66, 7.6, 3.74], "O76": [4.13, 3.79, 7.31], "O78": [8.34, 9.61, 7.3], "O80": [9.61, 1.63, 4.13], "O82": [7.45, 6.82, 0.36], "O84": [4.64, 5.01, 5.04], "O89": [0.37, 3.46, 3.35], "Zn90": [6.87, 10.96, 7.94], "Zn92": [3.11, 5.21, 1.33], "Zn97": [9.94, 7.78, 5.02], "Zn98": [2.25, 3.14, 3.05], "Zn103": [8.24, 5.7, 9.12], "Zn104": [1.91, 7.56, 3.78]}}]}